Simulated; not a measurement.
{"formula": "ZnGeP2", "space_group": "I-42d", "property": "point defect", "of": {"defect": "interstitial H"}, "method": {"name": "r²SCAN supercell at one k-point, searched from several starting structures in PBEsol, corrected for its size, and set against HSE06's band edges", "program": "VASP 6.6.1, with our DFT code for the band edges and the permittivity, and pydefect 0.10.1 for the correction", "known_error": "This sort of defect wasn't checked systematically, but donors' levels deeper than 0.1 eV were 0.4 eV from measured ones on average, and anion vacancies' 0.6 eV; formation energies were 0.5 eV off for Schottky and Frenkel pairs, nearly all in halides, and a like calculation of neutral oxygen vacancies was 0.8 eV off."}, "notes": ["Charges from +1 to −1 were calculated, in a supercell of 48 atoms whose images lie 10.1 Å apart. There, at one mean-value k-point, away from Γ, VASP relaxed ten defect structures with PBEsol, and then, with r²SCAN, the best at each charge that the defect held. A relaxation stops, often at its first step in the second functional, once it is predicted to gain under 4 meV more in the first or 8 meV in the second, and that gain is counted. One that runs out of steps may have up to 50 meV left. The size correction (after Kumagai and Oba) uses a static permittivity of 12.1 to 12.4 by axis.", "H₂ is taken as no richer than at 1000 K and 1 bar, and all else is at 0 K.", "Only its likeliest places were calculated, so a lower one may have been missed. Only the nearest neighbours are listed, so longer bonds may be left out.", "The remaining notes are on the crystal's structure and ground state.", "The gap in r²SCAN is typically 20 to 30% too narrow, by our tests."], "caution": "The crystal's structure or ground state is in some doubt; see the notes after the results.", "structure": {"cell": {"a": 5.447, "c": 10.73}, "sites": [["Zn", "4a", 0, 0, 0], ["Ge", "4b", 0, 0, 0.5], ["P", "8d", 0.2542, 0.25, 0.125]], "relaxed_in": "r²SCAN", "starting_structure": "a measured one from the Crystallography Open Database"}, "values": {"host_band_gap_eV": 1.89, "stable_charges": [1, -1], "transition_levels": [{"charges": "+1/-1", "above_valence_band_eV": 1.25, "below_conduction_band_eV": 0.64}], "formation_energy_with_fermi_level_at_valence_band_top_eV": {"+1": 0.9, "0": 2.48, "-1": 3.4}, "formation_energy_with_fermi_level_in_mid_gap_eV": 1.84, "growth_for_these_energies": {"favours_the_defect": "most", "chemical_potentials_from_elements_at_0_K_eV": {"H": -0.71}, "in_equilibrium_with": ["H₂ gas at 1000 K and 1 bar"]}, "capture_of_a_carrier": {"charge_before": 0, "captures": "electron", "zero_phonon_line_eV": 0.97, "relaxation_energy_eV": 0.38, "mean_phonon_energy_meV": 96, "huang_rhys_factor": null, "classical_barrier_to_nonradiative_capture_eV": 0.23, "emission_peak_if_radiative_eV": 0.59, "emission_width_at_300_K_eV": 0.46}}, "ground_state": {"method": "r²SCAN", "program": "our DFT code", "energy_above_hull_meV_per_atom": 0, "magnetic_order": "none"}, "notes_on_the_results": {"notes": ["Aligned by the mean electrostatic potential, HSE06's valence-band top lies 0.29 eV below r²SCAN's, and its conduction-band bottom 0.16 eV above r²SCAN's, whose gap is 1.45 eV with the supercell's settings. Unless it is said below, a deep level stays put while those edges move, so its depth changes by that edge's shift.", "The level (+1/−1) takes more than one electron at once (negative U), and there the charge 0 lies 0.33 eV higher.", "At a charge of +1, it has 1 P at 1.42 Å. At a charge of −1, it has 1 P at 1.43 Å.", "At a charge of 0 the defect can capture an electron from the conduction-band bottom, which frees 0.97 eV. The atoms then move, by 2.5 amu^½ Å in mass-weighted distance, and give 0.38 eV to phonons, so the emission peaks at 0.59 eV. Of that relaxation, 0.05 eV is the correction for the cell's size, mostly for the ions' polarisation beyond it. The motion and its forces are only those within the cell. By the forces that set off that motion, the phonons' mean energy is 96 meV, and so the Huang–Rhys factor is 3.9. That makes the band 0.45 eV wide at half its height in the cold, and 0.46 eV at 300 K. The two states' parabolas cross 0.23 eV up, which is the classical barrier to capture without light. Any error in HSE06's gap passes into these energies. This capture is at the level (0/−1), 0.92 eV above the valence-band top and 0.97 eV below the conduction-band bottom. That isn't among the levels above, since the state at a charge of 0 misses being stable by 0.33 eV where it comes nearest. In that state, with one unpaired electron and 36% of the atoms' spin on one Ge, it has 1 P at 1.42 Å. Stiff modes rule the phonons' mean energy, and far softer ones the atoms' motion, so that Huang–Rhys factor can't be trusted. In our tests in GaN, this method's emission peaks were 0.15 to 0.9 eV too low.", "H is bonded at −1 as it is at +1, so it isn't a hydride there, and the two electrons are on the host.", "The remaining notes are on the crystal's structure and ground state.", "Learned potentials relaxed some other structures of this formula and put them higher, and DFT didn't calculate them, so one may still be lower."]}, "run_times": {"this_property": ["Our DFT code, r²SCAN single point (8 atoms, 75 k-points): 3 s on 4 vCPUs (AMD EPYC).", "Our DFT code, HSE06 single point with band energies (8 atoms, 5×5×5 k-mesh, bands at 3 k-points): 34 s on 16 vCPUs (AMD EPYC).", "Our DFT code, r²SCAN single point with band energies (8 atoms, 147 k-points, bands at 4 k-points): 4 s on 4 vCPUs (AMD EPYC).", "Our DFT code, r²SCAN DFPT Γ-point phonons, permittivity and Born charges with their ground state (8 atoms, 5×5×5 k-mesh, 6×6×6 k-mesh for the field's response in a reduced basis): 2.2 min on 16 vCPUs (Intel Xeon).", "pydefect, finite-size charge corrections, 12 runs: 2 to 3 s each on 4 vCPUs (Intel Xeon), summing to 25 s.", "Its runs, timed or not, include those on the perfect crystal, and any on an element, but not those behind its hull of competing phases."]}}